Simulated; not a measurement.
{"formula": "EuCd2P2", "space_group": "P-3m1", "property": "a lanthanide's 4f levels, the gap with them, and whether a valence holds", "method": {"name": "r²SCAN+U on the 4f shell, starting from the crystal as relaxed in r²SCAN", "program": "our DFT code", "settings": {"U": 5, "valence": 2}, "run_in": "r²SCAN+U, with Eu²⁺ and U = 5 eV", "in_general": "The crystal is recalculated, unmoved, with U on the 4f electrons, their spins usually parallel, without spin–orbit coupling or multiplets. Gaps are mostly too narrow: at U = 5 eV, EuO gets 0.3 eV in its measured cell, against 0.9 measured (Steeneken, arXiv:1203.6771), and less if relaxed without U. Trivalent ions' 4f levels lie too low against anions' states (empty ones by 1.5–2.5 eV in four oxides), widening Ce³⁺'s gaps. Our DFT code or VASP gives the states and their weights on the 4f shell, and our own scripts steer the shell to its valence and read the levels from those weights.", "caveats": ["The U of 5 eV was chosen here among published values, partly by the measured gaps of the lanthanides' sesquioxides, which may have included this crystal.", "With a divalent lanthanide this gap also depends on the program, since VASP's gaps at the same U were 0.3 to 0.7 eV narrower in tests."]}, "notes": ["4f levels: our DFT code calculated the crystal again in r²SCAN+U, with U − J = 5 eV on Eu's 4f electrons, which are in the valence, without spin–orbit coupling and without moving an atom. It started Eu as Eu²⁺, 4f⁷, with all 4f spins parallel."], "values": {"band_gap_with_the_4f_electrons_by_r²SCAN+U_in_eV": 0.85, "position_of_the_highest_filled_4f_level_by_r²SCAN+U_in_eV": -1.3, "position_of_the_lowest_empty_4f_level_by_r²SCAN+U_in_eV": 9.0, "whether_the_4f_shell_keeps_its_valence_in_r²SCAN+U": true}, "structure": {"cell": {"a": 4.335, "c": 7.112}, "sites": [["Eu", "1a", 0, 0, 0], ["Cd", "2d", "1/3", "2/3", 0.3618], ["P", "2d", "1/3", "2/3", 0.7532]], "relaxed_in": "r²SCAN", "starting_structure": "a calculated one from the Materials Project"}, "notes_on_the_results": {"notes": ["The shell keeps that count.", "The highest filled 4f level is centred 1.3 eV below the top of the filled states that are less than half 4f, and the lowest empty one 9.0 eV above that top.", "Band gap with the 4f electrons: 0.85 eV, from states that are 18% 4f to states that are 0% 4f.", "The spin moment on Eu is 6.90 μB, and the net spin moment 7.00 μB per formula unit."]}, "run_times": {"this_calculation": ["Our DFT code, r²SCAN+U ground state and band edges (5 atoms, 144 k-points, spin-polarised): 17 s on 16 vCPUs (Intel Xeon)."]}}